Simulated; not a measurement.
{"property": "core-level binding energies and their shifts (XPS)", "surface": "Ir(111), with a quarter layer of O in fcc hollows (2×2)", "species": "N2O (nitrous oxide), after a reaction on the surface. It is split into N2 (bonded to the surface's Ir) and O (bonded to the surface's Ir). Within the adsorbate 1 N–O bond opened.", "structure_from": "r²SCAN+rVV10 in our DFT code relaxed it, after a search with a learned potential. That search was for the whole adsorbate and met this product on the way, so other products may lie lower, and the barrier to it wasn't calculated. In that functional it lies at -2.41 eV from the clean slab and the free adsorbate.", "series": ["Core levels of the products of the adsorption of oxidants on Ir(111), with a quarter layer of O in fcc hollows (2×2), changing the oxidant", "Core levels of the products of the adsorption of N2O on metals with adsorbed O, changing the metal, with its usual cover of O"], "slab": "The slab was cut from the bulk crystal, with 4 atomic layers. The lowest 2 are held at the bulk's places. Here its cell has 64 Ir, 5 O and 2 N in all, on 1.02 nm², which makes 0.98 of the added species per nm².", "definition": "A binding energy is the energy that takes one electron out of that atom's core shell, with the other electrons relaxed and the nuclei held, as in the main line of an X-ray photoelectron spectrum (XPS). It counts from the Fermi level. For a shift from a gas, the clean face's work function is added. A shift is this line less the other, so that a positive one is a higher binding energy. Its initial-state part is the change in the depth of the shell's Kohn–Sham level without a hole, and its final-state part is the rest, which is negative where the hole is better screened. Satellites, multiplets and vibrations are left out.", "method": "Plane-wave PAW DFT in VASP 6.6.1, in r²SCAN, RPBE and PBEsol, all on that one structure, with a cutoff of 450 eV, real-space projectors, Gaussian smearing of 0.15 eV, a shifted 3×3 mesh, and the Coulomb kernel cut off across the vacuum. The PAW files are Ir, O and N_GW. Each energy is the difference of two self-consistent total energies, with and without the hole (ΔSCF). The hole is spherical and has no spin, and the rest of the core is frozen. The runs have no spin. The electron goes to the Fermi level. Our own classical correction, for a charge and its mirror image with the calculated dipole, takes out the repulsion of the hole's periodic images. Charges are Bader's, from critic2, and count the hole's own. They're only a rough guide to a shift, since a hole makes its atom's basin swell, and the border between two atoms of one element moves easily. So a species' gain of Bader electrons overstates what the hole draws from the slab, most of all where its atom is bonded to the surface. A bond here is a distance within about 0.4 Å of the sum of two covalent radii.", "scale": "The calculation gives only differences, so each functional is made to match one measured line of each element, which no shift depends on: O 1s at 539.9 eV in H2O gas (as given by Ozaki et al., 2016); N 1s at 405.52 eV in NH3 gas (as given by Jana and Herbert, 2023); Ir 4f7/2 at 60.8 eV from the Fermi level in iridium (as given by the X-Ray Data Booklet).", "known_errors": "Our lab check was on faces of metals, clean and with atoms or small molecules. r²SCAN missed 19 measured shifts of the substrate's own top atoms by 0.07 eV on average, or 20% of their mean size (RPBE by 0.06 eV and PBEsol by 0.06 eV), and by 0.1 at most, and had the right sign in 15 of the 15 of 0.2 eV or more. It missed 34 binding energies by 0.20 eV on average, or 0.05% (RPBE by 0.26 eV and PBEsol by 0.27 eV), and by 0.7 at most. In a change of those from one species or surface to another it missed by 0.29 eV, or 23% of the changes' mean size. That met our own marks. On the molecules by which we chose the PAW files, r²SCAN's shifts differed on average from those of all-electron PySCF, whose whole core relaxes, by 0.03 eV for O (2%; 8 molecules; 0.05 eV in the final-state part alone) and 0.04 eV for N (1%; 8 molecules; 0.02 eV in the final-state part alone). No all-electron calculation has tested the frozen core of Ir. In tests on Al, Cu or Ru, a line moved by 0.02 eV on average and 0.07 at most with the holes twice as far apart, at the same coverage (6 holes, in PBEsol); by 0.01 eV on average and 0.02 at most with a finer k-mesh (6 holes, in PBEsol); by 0.04 eV on average and 0.14 at most with a cutoff of 600 eV and exact projectors (6 holes, in r²SCAN). At the top of a tall species the holes' distance moved one by 0.11 eV. No thicker slab of a metal was tested. No shift of a surface species from a free molecule was checked against measurements, and such a one also has the error of the face's vacuum level. The lines are for this coverage, and include the field of the species in the other cells. In three PBEsol tests outside metals, a quarter of the coverage moved a line by 0.14 to 0.37 eV, or 14 to 27% of the species' change to the vacuum level. A line also depends on its structure: bonds 0.02 Å shorter moved one molecule's Hf 4f by 0.22 eV.", "substrate": {"about": "Its own lines are of a hole in a supercell of 64 atoms of the bulk crystal, at the slab's calculated lattice. The scales' crystals have lattices of their own, so even a pure metal's line can differ a little from the one that sets its scale.", "binding_energy_eV": {"Ir 4f7/2": {"r²SCAN": 60.81, "RPBE": 60.81, "PBEsol": 60.81}}, "clean_face's_work_function_eV": {"r²SCAN": 5.71, "RPBE": 5.47, "PBEsol": 5.73}, "work_function_with_the_species_in_r²SCAN_eV": 5.8}, "lines": [{"line": "O 1s", "atom": "O1", "which_is": "O, bonded to 3 Ir of the surface", "atoms_like_it_with_itself": 1, "bond_lengths_ang": {"surface Ir": [2.06, 2.06, 2.06]}, "height_over_the_clean_face's_outermost_heavy_atom_ang": 0.2, "binding_energy_eV": {"r²SCAN": 529.83, "RPBE": 529.98, "PBEsol": 530.2}, "shifts": [{"from": "free N2O's O bonded to N", "eV": {"r²SCAN": -6.26, "RPBE": -6.2, "PBEsol": -5.89}, "initial-state_part_in_r²SCAN_eV": -0.24, "final-state_part_in_r²SCAN_eV": -6.02}], "in_r²SCAN": {"bader_charge_without_and_with_the_hole_e": [-0.73, -0.61], "species'_gain_of_bader_electrons_with_the_hole": 0.9, "correction_for_the_hole's_images_already_included_eV": 0.0}}, {"line": "N 1s", "atom": "N2", "which_is": "N in N2, bonded to N, and to Ir of the surface", "atoms_like_it_with_itself": 1, "bond_lengths_ang": {"N": [1.11], "surface Ir": [1.94]}, "height_over_the_clean_face's_outermost_heavy_atom_ang": 0.8, "binding_energy_eV": {"r²SCAN": 400.59, "RPBE": 400.38, "PBEsol": 400.57}, "shifts": [{"from": "free N2O's N bonded to N", "eV": {"r²SCAN": -2.21, "RPBE": -2.42, "PBEsol": -2.17}, "initial-state_part_in_r²SCAN_eV": 1.96, "final-state_part_in_r²SCAN_eV": -4.17}], "in_r²SCAN": {"bader_charge_without_and_with_the_hole_e": [-0.5, -0.78], "species'_gain_of_bader_electrons_with_the_hole": 0.92, "correction_for_the_hole's_images_already_included_eV": 0.0}}, {"line": "N 1s", "atom": "N3", "which_is": "N in N2, bonded to N", "atoms_like_it_with_itself": 1, "bond_lengths_ang": {"N": [1.11]}, "height_over_the_clean_face's_outermost_heavy_atom_ang": 1.9, "binding_energy_eV": {"r²SCAN": 399.0, "RPBE": 398.86, "PBEsol": 398.99}, "shifts": [{"from": "free N2O's N bonded to N", "eV": {"r²SCAN": -3.8, "RPBE": -3.94, "PBEsol": -3.74}, "initial-state_part_in_r²SCAN_eV": 0.87, "final-state_part_in_r²SCAN_eV": -4.67}], "in_r²SCAN": {"bader_charge_without_and_with_the_hole_e": [0.4, -0.56], "species'_gain_of_bader_electrons_with_the_hole": 0.96, "correction_for_the_hole's_images_already_included_eV": 0.0}}, {"line": "Ir 4f7/2", "atom": "Ir4", "which_is": "surface Ir bonded to O and 9 Ir, and to O of the species", "atoms_like_it_with_itself": 3, "bond_lengths_ang": {"O": [2.06], "Ir": "2.61 to 2.85", "species O": [2.06]}, "height_over_the_clean_face's_outermost_heavy_atom_ang": -1.2, "binding_energy_eV": {"r²SCAN": 61.08, "RPBE": 61.06, "PBEsol": 61.07}, "shifts": [{"from": "the substrate's own line", "eV": {"r²SCAN": 0.27, "RPBE": 0.26, "PBEsol": 0.27}, "initial-state_part_in_r²SCAN_eV": 0.2, "final-state_part_in_r²SCAN_eV": 0.07}], "in_r²SCAN": {"bader_charge_without_and_with_the_hole_e": [0.44, 0.26], "range_of_the_like_atoms'_initial-state_shifts_from_this_one_eV": [-0.02, 0.05], "correction_for_the_hole's_images_already_included_eV": 0.0}}, {"line": "Ir 4f7/2", "atom": "Ir5", "which_is": "surface Ir bonded to 9 Ir, and to N of the species", "atoms_like_it_with_itself": 1, "bond_lengths_ang": {"Ir": "2.71 to 2.78", "species N": [1.94]}, "height_over_the_clean_face's_outermost_heavy_atom_ang": -1.1, "binding_energy_eV": {"r²SCAN": 60.71, "RPBE": 60.72, "PBEsol": 60.73}, "shifts": [{"from": "the substrate's own line", "eV": {"r²SCAN": -0.1, "RPBE": -0.09, "PBEsol": -0.08}, "initial-state_part_in_r²SCAN_eV": -0.28, "final-state_part_in_r²SCAN_eV": 0.18}], "in_r²SCAN": {"bader_charge_without_and_with_the_hole_e": [0.15, -0.01], "correction_for_the_hole's_images_already_included_eV": 0.0}}], "agreement_of_the_functionals": {"shifts_whose_sign_they_agree_on": 4, "shifts_whose_sign_they_disagree_on": 0, "other_shifts_within_0.1_eV_of_zero_in_one_or_more": 1, "their_mean_span": "0.17 eV, or 7% of the shifts' mean size"}, "clean_face's_top_atoms'_binding_energies_in_r²SCAN_eV": ["O bonded to 3 Ir, 0.0 Å deep: 530.22", "Ir bonded to O and 9 Ir, 1.2 Å deep: 60.71", "Ir bonded to 9 Ir, 1.3 Å deep: 60.08", "Ir bonded to 12 Ir, 3.4 Å deep: 60.88"], "structure": {"about": "In Å, with z along the outward normal. The atoms with lines are numbered, and the rest of the species and the slab's nearest atoms follow.", "cell_ang": [[10.844, 0.0, 0.0], [-5.422, 9.391, 0.0], [0.0, 0.0, 20.0]], "atoms": ["O1 0.00 0.00 0.00", "N2 2.69 1.55 0.56", "N3 2.66 1.53 1.67", "Ir4 -0.03 1.50 -1.41", "Ir5 2.73 1.57 -1.37", "Ir -1.32 -0.77 -1.39", "Ir 1.29 -0.78 -1.41", "O 0.00 3.18 -0.22", "Ir 5.44 1.49 -1.45", "Ir 4.01 3.96 -1.45", "Ir -2.74 1.57 -1.52", "Ir 0.00 -0.01 -3.69", "Ir -1.34 2.33 -3.67", "Ir 4.14 -0.78 -1.44", "Ir 1.40 3.97 -1.44", "Ir 4.06 2.33 -3.67", "Ir 2.71 -0.01 -3.66", "Ir 1.36 2.34 -3.66", "Ir -1.42 3.95 -1.43", "O 2.75 -1.60 -0.22", "O -2.76 -1.61 -0.19", "O 5.42 3.13 -0.24", "Ir 5.43 6.22 -1.51"]}, "run_times": ["the ground state of a slab in VASP, in PBEsol and then RPBE and then r²SCAN (71 atoms): 3,123 s on 16 vCPUs (AMD EPYC).", "a core hole of a slab in VASP, in PBEsol and then RPBE and then r²SCAN, 5 runs (71 atoms): 1,934 to 2,672 s each on 16 vCPUs (AMD EPYC, Intel Xeon)."]}